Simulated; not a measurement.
{"formula": "BaCu2O2", "space_group": "I4_1/amd", "property": "infrared spectrum", "method": {"name": "r²SCAN, from the harmonic vibrations at Γ and the Born charges", "program": "dft", "known_error": "In our tests of r²SCAN on 200 measured infrared and Raman lines of 41 crystals, half of the frequencies were within 1.6% and nine in ten within 7%, soft ones worst, but no intensity was compared with a measurement."}, "notes": ["The lines are at their harmonic, transverse frequencies. Stability away from Γ wasn't calculated. Only some are described one by one, mostly the strongest. Intensities are areas, averaged over directions and for a mole of the formula as it's written. A relative one has the largest as 100. Brackets give the direction of the field that is absorbed. Only the main shares of the kinetic energy are given. A line with no motion named may still stretch bonds.", "The remaining notes are on the crystal's structure and ground state.", "r²SCAN puts Cu's and Ag's filled d levels too high, so such a compound's gap is typically 0.8 to 1.5 eV too narrow, and can close."], "caution": "Some of these results are doubtful; see the notes after them.", "values": {"infrared_active_lines": 8, "strongest_line_cm-1": 612, "its_intensity_km_per_mol": 559, "total_intensity_km_per_mol": 1748, "highest_polar_longitudinal_frequency_cm-1": 638, "lines": [{"frequency_cm-1": 50, "symmetry": "Eu (⊥ c)", "relative_intensity": 6, "raman_active": false, "kinetic_energy": "Cu 75%, Ba 18%"}, {"frequency_cm-1": 105, "symmetry": "A2u (∥ c)", "relative_intensity": 8, "raman_active": false, "kinetic_energy": "Cu 55%, Ba 44%"}, {"frequency_cm-1": 105, "symmetry": "Eu (⊥ c)", "relative_intensity": 28, "raman_active": false, "kinetic_energy": "Cu 65%, Ba 25%"}, {"frequency_cm-1": 117, "symmetry": "Eu (⊥ c)", "relative_intensity": 8, "raman_active": false, "kinetic_energy": "Cu 72%, O 17%"}, {"frequency_cm-1": 200, "symmetry": "A2u (∥ c)", "relative_intensity": 24, "raman_active": false, "kinetic_energy": "Cu 70%, O 21%"}, {"frequency_cm-1": 257, "symmetry": "Eu (⊥ c)", "relative_intensity": 47, "raman_active": false, "kinetic_energy": "O 82%, Cu 18%"}, {"frequency_cm-1": 568, "symmetry": "A2u (∥ c)", "relative_intensity": 92, "raman_active": false, "kinetic_energy": "O 68%, Cu 32%", "motion": "stretches Cu–O"}, {"frequency_cm-1": 612, "symmetry": "Eu (⊥ c)", "relative_intensity": 100, "raman_active": false, "kinetic_energy": "O 73%, Cu 27%", "motion": "stretches Cu–O"}], "all_absorbing_lines_cm-1": [50, 105, 105, 117, 200, 257, 568, 612], "their_relative_intensities": [6, 8, 28, 8, 24, 47, 92, 100]}, "structure": {"origin_choice": 2, "cell": {"a": 5.729, "c": 10.034}, "sites": [["Ba", "4a", 0, 0.75, 0.125], ["Cu", "8d", 0, 0, 0.5], ["O", "8e", 0, 0.25, 0.1372]], "relaxed_in": "r²SCAN", "starting_structure": "a measured one from the Crystallography Open Database"}, "ground_state": {"method": "r²SCAN", "program": "dft", "energy_above_hull_meV_per_atom": 0, "magnetic_order": "none"}, "notes_on_the_results": {"notes": ["By symmetry, the optical modes are A1g + 2B1g + 3Eg, seen in Raman spectra alone; 3A2u + 5Eu, seen in infrared spectra alone; and A1u + B1u + 3B2u, seen in neither.", "The second strongest line, at 568 cm⁻¹, is 92% as strong as the strongest, so a small error could make them change places.", "The Born charges, as means over directions and each element's atoms, are 3.03 for Ba, 0.48 for Cu and −2.00 for O."]}, "run_times": {"this_property": ["r²SCAN DFPT Γ-point phonons, permittivity and Born charges with their ground state (10 atoms, 5×5×5 k-mesh, 6×6×6 k-mesh for the field's response in a reduced basis): 4.8 min on 16 vCPUs (AMD EPYC)."]}}